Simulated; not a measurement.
{"formula": "Gd3NbO7", "space_group": "Cmcm", "property": "orbital make-up of the electronic states", "method": {"name": "r²SCAN, with Löwdin's projections of the states", "program": "our DFT code", "known_error": "In our tests on 61 crystals, our DFT code and VASP agreed within 0.05 eV on a centre and 1 point on a share nine times in ten, but another choice of orbitals often changes a share by 10 to 60% of itself, and typically moves a centre by 0.1 eV, or by 0.3 for an early metal's d and 0.7 for a metal's p."}, "notes": ["Our DFT code projects the states on free atoms' orbitals, made orthogonal by Löwdin's method, and our own script averages over energy, so counts and shares are approximate.", "A shell's centre is the mean energy of the middle 80% of its filled states, over all its element's atoms, and its marks are the means around their 10% and 90% points. Its count includes its share of the bonds, so a formally empty shell has one too.", "What a shell has below the lowest energy that is counted, as in the 2s bands of N, O and F, is left out, so its count can be short.", "r²SCAN puts Gd's filled 4f states about 3 eV too high, and its empty ones too low.", "Energies are from the valence-band top, and states are counted down to −12 eV. A shell may have gaps between its marks, so its centre is a mean and needn't be a level. Weight in a distant band can pull a mark far out, and the centre too.", "The shares of the highest filled and the lowest empty state are means over any states that are degenerate with them. Those within 0.3 eV can differ, since a flatter band nearby can outweigh that state.", "The rest of the states lies in shells that aren't named, such as most elements' outer s, or in no orbital, as between the atoms. Most metals' empty p shells aren't projected on, so their neighbours' counts and shares take in part of that weight.", "The d shell of Gd is wide enough to take in part of the neighbours' states, so its weight in the filled states can be too high.", "These states are calculated without spin–orbit coupling, which would split Gd 4f.", "The remaining notes are on the crystal's structure and ground state.", "A crystal with this formula and space group has been made, but this one began from another, predicted structure, and needn't have the same arrangement of atoms.", "The gap in r²SCAN is typically 20 to 30% too narrow, by our tests.", "r²SCAN can choose the wrong magnetic order, or give one to a crystal that really has none."], "caution": "The crystal's structure or ground state is in some doubt; see the notes after the results.", "values": {"filled_shells": {"Gd 5d": {"electrons_per_atom": 1.1, "centre_eV": -2.67, "lower_mark_eV": -4.2, "upper_mark_eV": -1.2}, "Gd 4f": {"electrons_per_atom": 7.1, "centre_eV": -2.54, "lower_mark_eV": -3.0, "upper_mark_eV": -1.7}, "Nb 4d": {"electrons_per_atom": 2.5, "centre_eV": -4.1, "lower_mark_eV": -5.3, "upper_mark_eV": -2.3}, "O 2p": {"electrons_per_atom": 4.9, "centre_eV": -2.23, "lower_mark_eV": -4.2, "upper_mark_eV": -0.8}}, "shares_within_0.3_eV_of_the_valence_band_top_percent": {"O 2p": 81, "Gd 4f": 14, "Gd 5d": 2, "the rest": 3}, "shares_within_0.3_eV_of_the_conduction_band_bottom_percent": {"Nb 4d": 70, "O 2p": 20, "Gd 5d": 5, "Gd 4f": 4, "the rest": 2}, "shares_of_the_highest_filled_state_percent": {"O 2p": 86, "Gd 4f": 11, "Gd 5d": 1, "the rest": 2}, "shares_of_the_lowest_empty_state_percent": {"Nb 4d": 72, "O 2p": 16, "Gd 4f": 8, "Gd 5d": 3, "the rest": 1}, "other_spins_edge_below_the_valence_band_top_eV": 0.35, "other_spins_edge_above_the_conduction_band_bottom_eV": 0.1, "top_and_bottom_have_opposite_spins": true}, "structure": {"cell": {"a": 10.696, "b": 7.357, "c": 7.545}, "sites": [["Gd", "4a", 0, 0, 0], ["Gd", "8g", 0.2278, 0.292, 0.25], ["Nb", "4b", 0, 0.5, 0], ["O", "4c", 0, 0.4233, 0.25], ["O", "8g", 0.1317, 0.0226, 0.25], ["O", "16h", 0.1281, 0.3093, 0.5361]], "relaxed_in": "r²SCAN", "starting_structure": "a calculated one from the Alexandria database"}, "ground_state": {"method": "r²SCAN", "program": "our DFT code", "energy_above_hull_meV_per_atom": 16, "magnetic_order": "ferrimagnetic", "kind_of_order_is_decided_in_this_method": false}, "notes_on_the_results": {"notes": ["The remaining notes are on the crystal's structure and ground state.", "The crystal lies 16 meV per atom above another structure of this formula, one from the Materials Project in space group C222_1.", "The magnetic order is undecided, since the lowest states are too close to rank with confidence.", "The gap depends on the order: in r²SCAN and on the same k-points, another state, with opposed spins and no net moment, has a gap that is 0.24 eV wider."]}, "run_times": {"this_property": ["Our DFT code, r²SCAN single point with density of states (22 atoms, 4×4×4 k-mesh, 648-point k-mesh for the density of states, spin-polarised): 1.8 min on 16 vCPUs (AMD EPYC)."]}}